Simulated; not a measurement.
{"formula": "CaBi6V4O20", "space_group": "P-1", "property": "point defect", "of": {"defect": "O vacancy", "site": ["O", "2i", 0.0611, 0.8052, 0.4214]}, "method": {"name": "HSE06 supercell at one k-point, with the atoms held where r²SCAN left them after a search in PBEsol, and corrected for its size", "program": "VASP 6.6.1, with our DFT code for the band gap and the permittivities, and pydefect 0.10.1 for the correction", "known_error": "Seven anion vacancies' levels were 0.5 eV from measured ones on average."}, "notes": ["In such a compound of Bi and V, HSE06's gap may be too wide as well as too narrow, and the levels' depths err with it.", "The remaining notes are on the crystal's structure and ground state.", "With spin–orbit coupling a gap in r²SCAN is usually too narrow, so it needn't be nearer the real one than the gap without."], "caution": "Some of these results are doubtful; see the notes after them.", "values": {"host_band_gap_eV": 3.98, "stable_charges": [2, 1, 0], "further_charges_may_be_stable": true, "transition_levels": [{"charges": "+2/+1", "above_valence_band_eV": 3.13, "below_conduction_band_eV": 0.86}, {"charges": "+1/0", "above_valence_band_eV": 3.38, "below_conduction_band_eV": 0.6}]}, "structure": {"cell": {"a": 7.069, "b": 7.882, "c": 9.441, "alpha": 106.35, "beta": 94.35, "gamma": 112.91}, "sites": [["Ca", "1a", 0, 0, 0], ["Bi", "2i", 0.1975, 0.7113, 0.6714], ["Bi", "2i", 0.3491, 0.1334, 0.5214], ["Bi", "2i", 0.4205, 0.7896, 0.0699], ["V", "2i", 0.0553, 0.2704, 0.7635], ["V", "2i", 0.3363, 0.3845, 0.2543], ["O", "2i", 0.0611, 0.8052, 0.4214], ["O", "2i", 0.0961, 0.2243, 0.2652], ["O", "2i", 0.1181, 0.8355, 0.1341], ["O", "2i", 0.1653, 0.5232, 0.8351], ["O", "2i", 0.2462, 0.1882, 0.7595], ["O", "2i", 0.3366, 0.9094, 0.8939], ["O", "2i", 0.3449, 0.2925, 0.0697], ["O", "2i", 0.3565, 0.6188, 0.3082], ["O", "2i", 0.4488, 0.9651, 0.6286], ["O", "2i", 0.4675, 0.6226, 0.6332]], "relaxed_in": "r²SCAN", "starting_structure": "a calculated one from the Materials Cloud three-dimensional crystals database, as copied in the data set Massive Atomic Diversity"}, "ground_state": {"method": "r²SCAN", "program": "our DFT code", "energy_above_hull_meV_per_atom": 0, "magnetic_order": "none"}, "notes_on_the_results": {"notes": ["Charges from +2 to 0 were calculated, in a supercell of 93 atoms whose images lie 10.5 Å apart. There, at one mean-value k-point, away from Γ, VASP relaxed eight defect structures with PBEsol, and then, with r²SCAN, the best at each charge that the defect held. A relaxation stops, often at its first step in the second functional, once it is predicted to gain under 4 meV more in the first or 8 meV in the second, and that gain is counted. One that runs out of steps may have up to 50 meV left. The size correction (after Kumagai and Oba) uses a static permittivity of 23 to 79 by axis. Of three sites it is on the one that is lowest at a charge of +2, by 0.09 and 2.70 eV in PBEsol. Its other charges were started only there, and on another site its levels may differ. Of the ten sites that O has, only three were calculated.", "VASP then ran HSE06 on three of the defect's structures and on the perfect cell, with the atoms held. Those are the states that were stable in r²SCAN or might become so, and the hybrid hasn't tested any other charge. The valence-band top is the perfect cell's highest level, moved by r²SCAN's step from its k-point to the true top, and the gap of 4.0 eV is HSE06's by our DFT code. These values leave out spin–orbit coupling, which narrows the ground state's gap by 0.16 eV.", "As the Fermi level rises through the gap, the defect's charge goes from +2 to +1, then 0. (+2/+1) lies 3.13 eV above the valence-band top and 0.86 eV below the conduction-band bottom. (+1/0) lies 3.38 eV above the valence-band top and 0.60 eV below the conduction-band bottom. No negative state was found to be stable in the gap.", "Counting from the valence-band top, the study from r²SCAN's energies, in the same gap, has (+2/+1) at 3.08 eV; (+1/0) at 3.34 eV.", "At a charge of +2, one O atom nearby moves 2.6 Å, into the empty site (so that the vacancy is then on that atom's site), and then has 1 V at 1.71 Å. At a charge of +1, with one unpaired electron and 61% of the atoms' spin on one V, one O atom nearby moves 2.7 Å, into the empty site (so that the vacancy is then on that atom's site), and then has 1 V at 1.73 Å. At a charge of 0, its nearest V (at first 1.70 Å away) moves about 0.05 Å inwards.", "At a charge of +1, HSE06 leaves a force of 1.9 eV/Å, net of any in the perfect cell, on an atom, so that state might gain up to some tenths of an eV by relaxing.", "No run was made at a negative charge, since the search stops where PBEsol shows no level of the defect's own for more electrons, so such a state isn't ruled out.", "At a charge of +2 and +1 the vacancy has moved from the site that is named to a neighbouring one, which may be of another kind. Only the nearest neighbours are listed, so longer bonds may be left out.", "The remaining notes are on the crystal's structure and ground state.", "The ground state's band edges weren't searched for again with spin–orbit coupling, so its gap with that may be too wide.", "Without spin–orbit coupling, a wide gap in r²SCAN of an oxide of Bi is typically within about 10% of the measured edge of absorption."]}, "run_times": {"this_property": ["Our DFT code, r²SCAN single point (31 atoms, 24 k-points): 11 s on 16 vCPUs (AMD EPYC).", "Our DFT code, HSE06 single point with band energies (31 atoms, 18 k-points, bands at 4 k-points): 3.7 min on 16 vCPUs (AMD EPYC).", "Our DFT code, r²SCAN single point with band energies (31 atoms, 48 k-points, bands at 4 k-points): 14 s on 16 vCPUs (AMD EPYC).", "Our DFT code, r²SCAN DFPT Γ-point phonons, permittivity and Born charges with their ground state (31 atoms, 24 k-points, further k-points of its own for the field's response): 2.0 min on 16 vCPUs (AMD EPYC).", "Our DFT code, r²SCAN DFPT Γ-point phonons with their ground state (31 atoms, 100 k-points): 6.3 min on 16 vCPUs (AMD EPYC).", "pydefect, finite-size charge corrections, 10 runs: 2 to 4 s each on 4 vCPUs, summing to 27 s.", "Its runs, timed or not, include those on the perfect crystal, and the semilocal search for the defect's structures."]}}